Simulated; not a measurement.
{"material": "amorphous As₃₄Te₆₆", "family": "selector and phase-change alloys", "design": {"base": "Te", "second": "As", "second_percent": 34, "third": null, "third_percent": 0, "fourth": null, "fourth_percent": 0}, "nominal_atomic_percent": {"As": 34.0, "Te": 66.0}, "method": "One cell of this glass, which learned potentials quenched from the melt and DFT then relaxed. One cell's values scatter about the glass's. The melts were cooled under a load, which was chosen to bring six trial glasses near their measured densities. So fast a quench leaves more disorder than a real glass has, and the composition may really crystallise or unmix. VASP then calculated the cells in r²SCAN+rVV10 at one k-point, without spin. A learned potential proposes how the ions follow a strain or a field, and directions in which it slides are pinned. That can leave one cell's modulus a fifth too high. The moduli are Voigt's averages, an upper bound. Neighbours are counted within 0.4 Å of the sum of their covalent radii but not across four-membered rings, and their means are over the atoms. The mean bond length averages each kind of bond's median. The formation energy is from the elements' crystals and molecules, with no correction. The electrons' responses are plain r²SCAN's. The spectrum is of independent electrons on a finer mesh, with the empty bands raised by HSE06's shift. Tauc's line is fitted where α is 100,000 to 400,000 per cm. The index is at 1550 nm, from that spectrum alone. The index leaves out the defects' absorption, below the Tauc gap or under 0.25 eV in r²SCAN. A nearly gapless cell's index can be a fifth from the others'.", "check_against_measurements": {"summary": "Against measurements on chalcogenide films and glasses, this method's mean error, and its root-mean-square error in a change, were: density 3% low and 4% (32 cases, and 1 with no value); Young's modulus 14% low and 20% (32 cases); index 7% high and 11% (18 cases); dielectric constant κ 4% high and 24% (8 cases, and 2 with no value); Tauc gap 22% low and 29% (27 cases). Over amorphous materials of all sorts, they were 1% high and 2% for 50 bond lengths, and 1% high and 13% for 53 coordination numbers. Between like materials the Tauc gap did no better than predicting no change. There were too few cases to judge dielectric constant κ. No formation energy or thermal conductivity was compared.", "properties": {"density": {"bar": "met", "least_change_taken_as_resolved": "10%"}, "Young's modulus": {"bar": "missed, with an error in a change of 20%, against a bar of 13% and 44% for predicting no change", "least_change_taken_as_resolved": "22%"}, "refractive index": {"bar": "missed, with an error in a change of 11%, against a bar of 3.5% and 22% for predicting no change", "least_change_taken_as_resolved": "13%"}, "mean bond length": {"bar": "missed, with an error in a change of 2.7% among films, against a bar of 2% and 22% for predicting no change", "least_change_taken_as_resolved": "4%"}, "mean coordination number": {"bar": "missed, with an error in a change of 13% (15% among films), against a bar of 10% and 69% for predicting no change", "least_change_taken_as_resolved": "17%"}}, "failed": {"Tauc gap, between like materials": "an error in a change of 29%, against a bar of 9% and 24% for predicting no change"}}, "atoms_in_the_cell": {"As": 34, "Te": 66}, "density_g_per_cm3": 5.475, "youngs_modulus_gpa": 20.206, "mean_coordination": 2.36, "mean_bond_length_angstrom": 2.675, "formation_energy_ev_per_atom": 0.114, "bulk_modulus_gpa": 15.65, "shear_modulus_gpa": 7.863, "failures": [], "structure_from_the_learned_potential": {"cubic_cell_side_angstrom": 14.858, "positions_angstrom": {"As": [[3.048, 0.351, 10.127], [4.348, 3.988, 6.989], [3.786, 0.171, 5.637], [4.191, 6.421, 7.449], [5.35, 0.623, 9.208], [1.597, 8.838, 11.922], [10.182, 9.804, 6.634], [11.815, 2.375, 8.307], [0.105, 5.244, 12.378], [8.102, 6.625, 7.592], [5.422, 8.858, 0.941], [7.162, 0.069, 5.886], [13.014, 1.35, 3.412], [8.013, 2.972, 8.068], [14.629, 12.795, 10.643], [10.163, 4.088, 5.024], [12.578, 5.501, 13.001], [12.157, 8.969, 3.869], [14.268, 7.615, 3.545], [5.365, 13.927, 7.259], [12.092, 11.175, 7.407], [11.449, 3.668, 11.777], [3.251, 8.149, 3.584], [3.344, 9.092, 8.417], [3.946, 8.306, 12.502], [0.809, 13.291, 3.665], [14.815, 0.165, 0.372], [3.65, 9.812, 14.417], [0.289, 3.053, 13.486], [13.307, 3.031, 10.211], [4.761, 11.789, 13.537], [4.019, 6.895, 1.485], [11.568, 7.864, 5.996], [2.705, 12.849, 5.209]], "Te": [[1.495, 7.441, 9.772], [0.734, 5.122, 1.776], [8.29, 13.396, 0.6], [3.848, 0.556, 13.73], [5.714, 6.4, 9.621], [6.039, 5.485, 2.419], [1.63, 0.608, 2.393], [12.736, 9.412, 0.221], [6.99, 5.972, 13.837], [8.92, 3.926, 14.02], [0.443, 12.409, 0.015], [1.232, 12.747, 7.439], [2.721, 4.529, 4.809], [4.649, 10.338, 2.998], [8.773, 12.779, 6.017], [9.608, 4.891, 8.853], [4.026, 13.264, 0.716], [7.977, 7.656, 11.932], [6.44, 14.005, 11.157], [12.905, 11.294, 4.927], [13.341, 3.386, 0.556], [13.851, 9.508, 8.462], [7.486, 11.388, 13.668], [12.735, 4.684, 4.611], [10.723, 0.822, 4.653], [3.427, 11.459, 9.635], [0.972, 7.109, 13.981], [1.956, 3.872, 8.486], [12.035, 7.058, 10.955], [9.136, 8.767, 8.785], [9.384, 6.682, 5.119], [13.341, 10.515, 10.995], [12.64, 14.302, 1.663], [6.008, 2.148, 14.331], [1.562, 0.7, 7.971], [8.316, 12.704, 8.707], [1.998, 9.486, 6.147], [2.308, 3.367, 0.314], [9.986, 11.949, 2.225], [5.407, 9.807, 10.871], [7.043, 3.749, 5.761], [5.422, 10.188, 6.662], [13.743, 3.053, 6.629], [11.487, 1.875, 13.718], [8.513, 10.012, 3.493], [4.514, 3.256, 3.127], [8.454, 8.051, 1.496], [7.863, 1.244, 12.358], [0.326, 7.215, 6.001], [10.499, 8.554, 13.387], [10.89, 6.695, 1.778], [12.165, 14.593, 8.039], [9.692, 4.015, 2.329], [13.367, 5.428, 9.058], [2.736, 2.853, 10.948], [14.26, 14.816, 5.311], [10.164, 10.975, 12.101], [13.219, 14.602, 11.966], [10.555, 14.034, 10.213], [5.966, 3.614, 9.647], [5.672, 14.308, 3.831], [12.601, 11.94, 13.853], [1.076, 9.335, 2.513], [5.756, 7.649, 5.651], [1.74, 12.484, 12.379], [8.822, 1.202, 2.719]]}}, "structure_relaxed_by_dft": {"cubic_cell_side_angstrom": 14.928, "positions_angstrom": {"As": [[3.07, 0.091, 10.243], [4.216, 3.979, 7.078], [3.683, 0.153, 5.761], [4.138, 6.464, 7.539], [5.313, 0.53, 9.254], [1.585, 9.091, 12.003], [10.018, 9.867, 6.599], [11.912, 2.311, 8.464], [0.079, 5.282, 12.623], [8.169, 6.622, 7.615], [5.541, 8.916, 0.835], [6.997, 0.158, 5.884], [13.38, 1.359, 3.384], [8.072, 2.975, 8.137], [14.585, 12.793, 10.429], [10.274, 4.194, 5.13], [12.567, 5.477, 13.093], [12.151, 9.065, 3.884], [14.243, 7.652, 3.598], [5.314, 13.896, 7.305], [11.89, 11.329, 7.349], [11.517, 3.582, 11.865], [3.2, 8.037, 3.324], [3.391, 9.078, 8.303], [3.902, 8.411, 12.483], [0.875, 13.186, 3.711], [0.206, 14.919, 0.312], [3.758, 9.93, 14.421], [0.273, 3.038, 13.703], [13.437, 2.914, 10.361], [4.958, 11.818, 13.336], [4.109, 6.914, 1.209], [11.617, 8.031, 6.078], [2.791, 12.836, 5.275]], "Te": [[1.318, 7.843, 9.785], [0.85, 5.288, 1.82], [8.411, 14.255, 1.187], [4.044, 0.726, 13.906], [5.716, 6.358, 9.679], [6.06, 5.587, 2.446], [1.788, 0.364, 2.417], [12.507, 9.676, 0.226], [6.819, 5.796, 13.543], [8.972, 4.101, 14.036], [0.576, 12.299, 14.728], [1.206, 12.586, 7.436], [2.729, 4.393, 4.835], [4.706, 10.182, 2.986], [8.807, 13.137, 5.909], [9.626, 4.895, 9.02], [4.052, 13.289, 0.454], [7.844, 7.661, 11.878], [6.538, 14.153, 11.244], [12.884, 11.41, 4.914], [13.303, 3.391, 0.591], [13.631, 9.692, 8.446], [7.423, 11.71, 14.339], [12.982, 4.809, 4.934], [11.062, 0.694, 4.619], [3.617, 11.539, 9.468], [0.72, 6.989, 14.505], [2.007, 3.688, 8.597], [12.189, 6.974, 10.937], [9.368, 8.701, 8.862], [9.482, 6.722, 5.221], [13.083, 10.732, 10.999], [12.919, 14.371, 1.658], [6.394, 2.151, 14.479], [1.509, 0.395, 8.11], [8.366, 12.521, 8.51], [2.062, 9.507, 6.04], [2.327, 3.352, 0.421], [10.087, 12.232, 2.007], [5.502, 9.798, 10.872], [7.253, 4.032, 5.875], [5.684, 10.156, 6.757], [13.798, 2.792, 6.659], [11.596, 1.844, 13.91], [8.532, 10.269, 3.273], [4.585, 3.336, 3.057], [8.546, 8.193, 1.468], [7.995, 1.323, 12.266], [0.263, 7.302, 6.043], [10.554, 8.853, 13.286], [10.965, 6.744, 1.886], [12.104, 14.583, 8.18], [9.832, 4.193, 2.429], [13.707, 5.309, 9.262], [2.72, 2.585, 11.063], [14.382, 14.746, 5.337], [9.423, 11.227, 12.421], [13.706, 14.622, 12.048], [10.032, 14.325, 9.984], [6.007, 3.58, 9.713], [5.499, 14.445, 3.83], [12.838, 12.303, 13.827], [1.022, 9.379, 2.584], [5.809, 7.591, 5.787], [1.902, 11.923, 11.851], [8.721, 1.318, 3.277]]}}, "run_times": ["melt and quench on a learned NEP in LAMMPS, and an anneal on PET-MAD-S 1.6, 6 runs (100 atoms): 639 to 839 s each on 4 vCPUs (AMD EPYC, Intel Xeon).", "r²SCAN+rVV10 relaxation in VASP, 6 runs (100 atoms): 1,863 to 3,183 s each on 16 vCPUs (AMD EPYC, Intel Xeon).", "r²SCAN response to a field in VASP, with no result, 2 runs: 145 to 13,626 s each on 16 vCPUs (AMD EPYC).", "r²SCAN+rVV10 elastic constants in VASP, 6 runs (100 atoms): 948 to 1,463 s each on 16 vCPUs (AMD EPYC).", "HSE06 levels in VASP, 4 runs (100 atoms): 171 to 319 s each on 16 vCPUs (AMD EPYC, Intel Xeon).", "r²SCAN optical spectrum in VASP, 4 runs (100 atoms): 443 to 693 s each on 16 vCPUs (AMD EPYC, Intel Xeon).", "r²SCAN response to a field in VASP, 2 runs (100 atoms): 3,252 to 3,388 s each on 16 vCPUs (AMD EPYC).", "r²SCAN+rVV10 force constants in VASP (100 atoms): 640 s on 16 vCPUs (AMD EPYC)."]}